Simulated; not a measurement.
{"step": "PtF6* + Si* → PtF5* + SiF*", "covered_by": "Si*, 25 in the cell, or 15.8 a nm²", "face": "PtSi(011)", "about": "Part of a network of reactions for the thermal atomic layer deposition of PtSi on itself. The slab was cut from the crystal at rev-vdW-DF2's lattice (a = 5.657, b = 3.626, c = 5.967 Å), and is 8.2 Å thick, with its lowest 50% of atoms held and Si outermost. In rev-vdW-DF2 it had the lowest surface energy of 37 endings of 9 low-index faces that aren't polar, each in its smallest cell, at chemical potentials midway between those of the film's equilibria with its two neighbouring solids. In rev-vdW-DF2's tests of this slab with Cl, CO and an adatom, a finer k-mesh than the energies' moved an energy of adsorption by up to 0.02 eV (1.4%), and more held layers by 0.11 eV (9.7%), where the percentages are of those energies' mean size.", "method": "Plane-wave PAW DFT in our DFT code. rev-vdW-DF2 made the structures and vibrations, from starts that learned potentials proposed, and r²SCAN+rVV10, optB88-vdW and RPBE are single points on those structures. optB88-vdW is close kin to rev-vdW-DF2, so their agreement shows little. RPBE has no dispersion, so it binds large fragments too weakly, to the slab and to each other. A star marks what is adsorbed. Energies are electronic, with no zero-point energy unless they say so. PET-MAD ran with D3 dispersion. The slab is Pt48Si48, with its lowest 48 atoms held, in a cell of 1.58 nm² by 27.5 Å, with a dipole correction. Its k-mesh is 2×2 shifted for structures and 2×2 shifted for energies, which are extrapolated from a Gaussian smearing of 0.2 eV. Each energy had a search for lower electronic states. rev-vdW-DF2's also tested for a magnet, and the other methods have spin only where it found one. In a bond or a structure the slab's atoms are marked (s) and the layer's (l), and z is from the slab's highest atom under the layer alone. Atoms count as bonded within 1.22 times the sum of their covalent radii plus 0.1 Å, and hollows of different stacking aren't told apart. The layer serves as the surface. Its atoms stay near their places in the lowest arrangement found in which all touch the slab, and none of the slab's moves by over about 1.8 Å. Each energy is taken against that layer alone. Whatever the equation names is added to the whole layer. Whether such a layer would form, or last at a process's temperature, isn't tested here. Each reactant and product is at its lowest found, in a cell of its own with the whole layer. But PtF6* was sought by landing the free molecule, so a lower form may lie behind a barrier. A path may pass through such a form, and the values still count from the given one.", "the_layer_alone_in_rev-vdW-DF2": {"copies_by_their_bonds": {"Si to 1 Pt and 1 Si": 13, "Si to 1 Si": 7, "Si to 1 Pt and 2 Si": 2, "Si to 2 Pt and 1 Si": 2, "no bond to the slab": 1}, "contacts_of_bonding_length_between_copies": {"Si–Si": 39}, "it_rebuilds_the_face": "It moves atoms of the slab by up to about 0.8 Å."}, "search": "The learned potential PET-MAD began 36 scans and 80 guesses with the bonds half made, and refined the lowest.", "known_errors": ["Against 15 barriers of small molecules on Ru, Rh, Ir and NiAl, derived from measurements (three are those of functionals that match molecular beams, one of them RPBE), the mean absolute error was 0.41 eV (46% of the mean size) in rev-vdW-DF2, 0.50 (55%) in r²SCAN+rVV10, 0.35 (39%) in optB88-vdW and 0.16 (18%) in RPBE. On average rev-vdW-DF2 put the 7 from the gas 0.56 eV (77%) too low, the 5 splittings on the surface 0.29 eV (31%) too low and the 3 recombinations 0.28 eV (22%) too high. In rev-vdW-DF2, 29 differences between them of over 0.2 eV (0.87 on average) were 58% off, and 86% had the right sign. So rev-vdW-DF2 missed our pass mark (0.2 eV and 25%, with differences under 50% off and 85% right in sign). RPBE met it. Trends between faces are barely tested. No measured case had a halogen, a precursor or a large ligand, or was on Mo or a silicide.", "In all 26 whole reactions that were checked against tabulated enthalpies (of metal halides, carbonyls and RuO₄), all four methods put the way from the gaseous precursor to the film too far uphill, by a mean 1.6 to 1.9 eV a molecule (47% to 57% of the mean size). Their spread doesn't show this error, and how it's shared among the steps is unknown.", "That check is of clean faces. Among spectators only two values were checked, water's binding among O on Ru and CO's barrier to burning among O on Rh (with 0.44 of a layer, against the measured 0.5), and the mean absolute error was 0.18 eV (20% of the mean size) in rev-vdW-DF2, 0.33 (37%) in r²SCAN+rVV10, 0.18 (21%) in optB88-vdW and 0.27 (30%) in RPBE. These are too few for a pass.", "A lower arrangement may exist. A fragment that is no step's reactant has seldom had such a start.", "Of 161 random states and tops on covered faces, a search twice as long from another seed found one lower by over 0.1 eV for 29 (18%), by 1.12 eV at most, and only a higher one for 25. It found one for 1 of the 2 that had none.", "In 14 random cases with no spin in the narrower cells, VASP's r²SCAN+rVV10 gave the saddles' heights over their two ends within 0.008 eV of this program's on average (1.0% of their mean size), and 0.04 eV at worst."], "outcome": "Its barrier is unknown, which doesn't show that the step is slow. The search with the potential found no path from these reactants to these products.", "notes": ["PtF6* has no energy on this layer, as no state was found in which both stay whole.", "The equation's Si* is a further atom on the whole layer, which is often bound more weakly than the layer's own, and its coverage isn't the layer's. Handing the same piece to the layer's own atoms is another step, the plain splitting."], "run_times": ["a search for a fragment's layers with the learned potential PET-MAD (124 atoms): 2,722 s on 16 vCPUs (AMD EPYC).", "anneals by molecular dynamics, and relaxations with a learned potential, and not DFT (121 atoms): 119 s on one shared H100.", "relaxations with a learned potential, and not DFT (121 atoms): 1 s on one shared H100.", "rev-vdW-DF2 relaxation of a slab in our DFT code, 4 runs (121 atoms): 138 to 180 s each on 16 vCPUs (AMD EPYC).", "rev-vdW-DF2 single point on a slab in our DFT code, with a search for lower electronic states (121 atoms): 279 s on 16 vCPUs (AMD EPYC).", "a search for a fragment's poses with the learned potential PET-MAD (128 atoms): 1,688 s on 16 vCPUs (Intel Xeon).", "a search for a step's saddles with the learned potential PET-MAD (129 atoms): 7,104 s on 16 vCPUs (Intel Xeon)."]}